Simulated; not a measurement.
{"formula": "MnCrWO6", "space_group": "P-1", "property": "electric field gradients and quadrupole couplings", "method": {"name": "r²SCAN+U (U = 1.7 eV on Mn, 1 eV on Cr and 3 eV on W)", "program": "dft", "known_error": "In our tests on 74 crystals, none a known magnet or with a U, 83 quadrupole couplings lay typically 10% from the measured ones, but small ones can be far off, and in four salts with nearly degenerate d orbitals Fe's Mössbauer splittings were mostly 1.6 to 3 times too large."}, "notes": ["The gradients are for atoms at rest. Vzz is the tensor's principal value of largest size. A coupling is the size of eQVzz/h, for the isotope's tabulated quadrupole moment Q (Stone, IAEA, INDC(NDS)-0833, 2021). A site's number counts its element's sites in the structure's order.", "Spin–orbit coupling is left out, which can move the gradients at and beside W. In our tests it moved some heavy elements' by next to nothing, and Bi's in Bi₂Se₃ by over half.", "We haven't compared a gradient at W with measurement, so the known error doesn't cover it.", "The gradients are those of the magnetic state, whose order, uneven filling of the orbitals or slight distortion can give a site a gradient or an asymmetry that the structure's symmetry forbids. Where it makes a site's atoms differ, the largest is given. An NQR line leaves out the hyperfine field of that order, which would split it.", "The remaining notes are on the crystal's structure and ground state.", "In our tests on oxides, the gap in r²SCAN with a U missed measured ones by 0.5 eV on average, and was about as often too wide as too narrow.", "r²SCAN+U can choose the wrong magnetic order, or give one to a crystal that really has none.", "With a U, an order of the d orbitals can distort a crystal far more than it really does."], "caution": "Some of these results are doubtful; see the notes after them.", "structure": {"cell": {"a": 4.931, "b": 4.933, "c": 8.873, "alpha": 92.01, "beta": 92.41, "gamma": 118.11}, "sites": [["Mn", "1a", 0, 0, 0], ["Mn", "1b", 0, 0, 0.5], ["Cr", "2i", 0.3328, 0.666, 0.2502], ["W", "2i", 0.3358, 0.6631, 0.7497], ["O", "2i", 0.0028, 0.6643, 0.3712], ["O", "2i", 0.015, 0.6781, 0.868], ["O", "2i", 0.321, 0.9863, 0.6311], ["O", "2i", 0.3352, 0.9969, 0.1293], ["O", "2i", 0.3572, 0.3689, 0.8677], ["O", "2i", 0.3689, 0.3552, 0.368]], "relaxed_in": "r²SCAN+U (U = 1.7 eV on Mn, 1 eV on Cr and 3 eV on W)", "starting_structure": "a calculated one from the Alexandria database"}, "values": {"sites": {"Mn1": {"Vzz_1e21_V_per_m2": -2.59, "asymmetry": 0.49, "Vzz_axis": "at 83° to its shortest bond (to O)", "isotope": "55Mn", "quadrupole_coupling_size_MHz": 20.7, "highest_NQR_line_MHz": 5.95}, "Mn2": {"Vzz_1e21_V_per_m2": -2.83, "asymmetry": 0.75, "Vzz_axis": "at 88° to its shortest bond (to O)", "isotope": "55Mn", "quadrupole_coupling_size_MHz": 22.6, "highest_NQR_line_MHz": 6.23}, "Cr": {"Vzz_1e21_V_per_m2": -1.29, "asymmetry": 0.47, "isotope": "53Cr", "quadrupole_coupling_size_MHz": 4.68, "highest_NQR_line_MHz": 2.42}, "W": {"Vzz_1e21_V_per_m2": 11.0, "asymmetry": 0.5}, "O1": {"Vzz_1e21_V_per_m2": -5.78, "asymmetry": 0.95, "isotope": "17O", "quadrupole_coupling_size_MHz": 3.58, "highest_NQR_line_MHz": 0.955}, "O2": {"Vzz_1e21_V_per_m2": -6.24, "asymmetry": 0.99, "isotope": "17O", "quadrupole_coupling_size_MHz": 3.87, "highest_NQR_line_MHz": 1.02}, "O3": {"Vzz_1e21_V_per_m2": 6.51, "asymmetry": 0.97, "isotope": "17O", "quadrupole_coupling_size_MHz": 4.03, "highest_NQR_line_MHz": 1.07}, "O4": {"Vzz_1e21_V_per_m2": -6.16, "asymmetry": 0.93, "isotope": "17O", "quadrupole_coupling_size_MHz": 3.81, "highest_NQR_line_MHz": 1.02}, "O5": {"Vzz_1e21_V_per_m2": 3.53, "asymmetry": 0.76, "isotope": "17O", "quadrupole_coupling_size_MHz": 2.19, "highest_NQR_line_MHz": 0.602}, "O6": {"Vzz_1e21_V_per_m2": 3.58, "asymmetry": 0.78, "isotope": "17O", "quadrupole_coupling_size_MHz": 2.21, "highest_NQR_line_MHz": 0.608}}}, "ground_state": {"method": "r²SCAN+U", "program": "dft", "energy_above_hull_meV_per_atom": 76, "magnetic_order": "antiferromagnetic"}, "notes_on_the_results": {"notes": ["By Löwdin's projections, Mn1's d orbitals hold 4.96 electrons, and dxy + dx²−y² − (dxz + dyz)/2 − dz² is −0.36, with z along the axis of Vzz; Mn2's d orbitals hold 4.96 electrons, and dxy + dx²−y² − (dxz + dyz)/2 − dz² is −0.37, with z along the axis of Vzz. These counts move charge from anions to cations, so they compare only between sites with like neighbours, and to about 0.03 electron. A positive imbalance makes Vzz more positive, but uneven p orbitals, which aren't counted, often outweigh it.", "Where the asymmetry is near 1, Vzz's sign and axis say little.", "The remaining notes are on the crystal's structure and ground state.", "The crystal's structure is within 0.1 Å of space group C2/c.", "The crystal's relaxation began in space group P-31c with 18 atoms in the primitive cell, and didn't keep that symmetry.", "Against the structure on which the magnetic orders were first compared, the lowest one's relaxation strains the crystal by up to 4.4% and shifts atoms by up to 0.11 Å.", "The electrons with a U may settle in several states, and this is the lowest that a search found in this cell."]}, "run_times": {"this_property": ["r²SCAN+U single point with electric field gradients (36 atoms, 108 k-points, spin-polarised): 57 s on 16 vCPUs (AMD EPYC).", "r²SCAN+U single point (36 atoms, 108 k-points, spin-polarised): 78 s on 16 vCPUs (AMD EPYC).", "Together these used 36 vCPU-minutes."]}}